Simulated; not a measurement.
{"formula": "BaNd2NiO5", "space_group": "Immm", "property": "surface energy and band edges", "of": {"face": "(0 1 0)", "termination": "2 O, with BaNd2NiO at 1.43 Å beneath it as cut"}, "method": {"name": "r²SCAN+U (U = 2.4 eV on Ni) on a slab, with HSE06 for the band edges that are marked so", "program": "our DFT code", "known_error": "Magnets with a gap are untested, and on ten faces of other crystals ionisation energies were on average 0.8 eV too low in r²SCAN and 0.4 eV off in HSE06, and up to 1.7 and 1.1 too low. No slab in those tests had a U."}, "notes": ["The slab was started in the crystal's magnetic order, and no other was tried at the face.", "The moments are sizes, for each element's outermost atoms, however deep those lie. Each is within a sphere whose radius is about 0.4 of its atom's shortest bond, so a change in that bond at the face changes the value by that alone.", "The cut parts a slightly buckled plane of atoms, and a face that ends in the whole plane can have very different values.", "The cut breaks 22.2 Ba–O (2.97 to 2.98 Å) and 8.9 Nd–O (2.37 Å) bonds per nm², for the two new faces together.", "With a U, the d or f electrons at a face may have several states, and no other was sought.", "The band edges leave out the 4f levels of Nd, which may really lie in the gap and set the ionisation energy or the affinity.", "The slab is bare and stoichiometric. A learned potential (PET-OMat) chose its cut and starting positions, from which r²SCAN+U relaxed it, with its middle held. A reconstruction may have been missed.", "The remaining notes are on the crystal's structure and ground state.", "Nd is calculated as trivalent, with its 4f electrons held in the core, so their moment and levels are left out. Its PAW file is pslibrary's, regenerated with an added f projector that was set by agreement with VASP.", "In our tests on oxides of divalent Mn or Ni, the gap in r²SCAN with a U was mostly too narrow, by up to 1.8 eV.", "r²SCAN+U can choose the wrong magnetic order, or give one to a crystal that really has none."], "caution": "Some of these results are doubtful; see the notes after them.", "values": {"surface_energy_J_per_m2": 0.89, "ionisation_energy_eV": 5.43, "electron_affinity_eV": 2.82, "ionisation_energy_hse06_eV": 6.05, "electron_affinity_hse06_eV": 2.53, "gap_at_face_eV": 2.6, "tensile_surface_stress_averaged_over_directions_N_per_m": 1.4, "outer_atoms_move_out_from_slab_middle_A": {"O": -0.57}, "moment_within_spheres_of_topmost_atoms_μB": {"Ni": 1.57}, "their_moment_within_spheres_in_the_crystal_μB": {"Ni": 1.62}}, "structure": {"cell": {"a": 3.837, "b": 5.942, "c": 11.739}, "sites": [["Ba", "2a", 0, 0, 0], ["Nd", "4j", 0.5, 0, 0.2975], ["Ni", "2c", 0.5, 0.5, 0], ["O", "2d", 0.5, 0, 0.5], ["O", "8l", 0, 0.2415, 0.3558]], "relaxed_in": "r²SCAN+U (U = 2.4 eV on Ni)", "starting_structure": "a measured one from the Crystallography Open Database", "slab": {"atoms": 108, "thickness_A": 17.8, "surface_cell": {"a": 7.67, "b": 11.74, "gamma": 90.0}}}, "ground_state": {"method": "r²SCAN+U", "program": "our DFT code", "energy_above_hull_meV_per_atom": 0, "magnetic_order_without_4f_moments": "antiferromagnetic"}, "notes_on_the_results": {"notes": ["Relaxing moves O atoms by up to 1.9 Å, so the values are of a face that has rearranged, and may no longer end as it was cut."]}, "run_times": {"this_property": ["The learned potential PET-OMat, first guess at the structure, which DFT may not use (18 atoms): 14 s on 4 vCPUs (AMD EPYC).", "The learned potential PET-OMat, screening and relaxations of candidate slabs, 5 runs: from 9 s (at most 96 atoms) to 5.8 min (at most 96 atoms, 12 faces) on 16 vCPUs, summing to 12 min.", "Our DFT code, r²SCAN+U relaxation in a fixed cell, 6 runs (spin-polarised, cell with vacuum): from 95 s (36 atoms, 9 k-points, 7 steps) to 3.7 min (108 atoms, 6 k-points, 5 steps) on 16 vCPUs, summing to 16 min.", "Our DFT code, r²SCAN+U single point, 9 runs (spin-polarised, cell with vacuum): from 15 s (36 atoms, 4 k-points) to 3.2 min (108 atoms, 6 k-points) on 16 vCPUs, summing to 14 min.", "Our DFT code, r²SCAN+U single point, 3 runs (18 atoms, spin-polarised): from 41 s (45 k-points) to 48 s (52 k-points) on 4 vCPUs (Intel Xeon), summing to 2.3 min.", "Our DFT code, r²SCAN+U single point with band energies, 3 runs (spin-polarised, cell with vacuum): from 5.0 min (54 atoms, 9 k-points, bands at 20 k-points) to 10 min (108 atoms, 6 k-points, bands at 14 k-points) on 16 vCPUs (Intel Xeon), summing to 25 min.", "Our DFT code, r²SCAN+U single point with band energies (18 atoms, 3×3×3 k-mesh, bands at 1 k-point, spin-polarised): 22 s on 4 vCPUs (Intel Xeon).", "Our DFT code, HSE06 single point with band energies (18 atoms, 3×3×3 k-mesh, bands at 5 k-points, spin-polarised): 5.2 min on 16 vCPUs (Intel Xeon).", "Our DFT code, HSE06 single point (72 atoms, 4 k-points, spin-polarised, cell with vacuum): 2.9 h on 32 vCPUs (Intel Xeon).", "Our DFT code, HSE06 single point (36 atoms, 4 k-points, spin-polarised, cell with vacuum): 18 min on 16 vCPUs (AMD EPYC).", "Our DFT code, HSE06 single point, out of memory (108 atoms, 4 k-points, spin-polarised, cell with vacuum): 31 s on 16 vCPUs (Intel Xeon).", "Together these used 118 vCPU-hours.", "These runs were for 3 cuts of its faces together."]}}